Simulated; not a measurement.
{"what": "The passage of one Sr atom through monolayer 1H-MoS₂ with no defect.", "series": ["Metals through monolayer 1H-MoS₂ with no defect (the metal changes)", "Sr through openings in monolayer 1H-MoS₂ (the opening changes)", "Sr through sheets with no defect (the sheet changes)"], "method": "Plane-wave PAW DFT in our DFT code, with a smooth cutoff about 450 eV, Gaussian smearing of 0.01 eV, a dipole correction and a search for lower electronic states at each minimum and top. Structures, and every value that names no other method, are from r²SCAN+rVV10 on Γ alone, at its own lattice constant. The values of HSE06+rVV10, rev-vdW-DF2, RPBE are single points at those structures, and not their own minima or saddles. HSE06's rVV10 has our DFT code's own fitted damping. RPBE has no dispersion. Each value under energies includes the change that r²SCAN+rVV10 gave on a Γ-centred 3×3 k-mesh. The periodic cell is neutral, with one guest, and the sheet free-standing, with no substrate, metal film or field. Energies are static, with no zero-point or thermal terms, and with collinear spin and no spin–orbit coupling.", "search": "The learned potential PET-MAD-S 1.6 proposed the structures: it dropped the atom on up to ten spots of each face (or of one, where they're alike) and put it at 16 random places in the sheet, all within 2.4 Å of the cell's middle, and relaxed 7 ways through, of which 3 had their minima relaxed in DFT. The minima and tops given here were then relaxed in r²SCAN+rVV10, with every atom free and the cell fixed, the tops by a climbing elastic band. The atom was also dropped on any of the usual sites that those lacked in r²SCAN+rVV10 itself. The path is the lowest over all those hops, which may be joined through copies by symmetry. Hops that looked far lower than the highest weren't climbed. No path was tried on which the atom stays behind in place of one of the sheet's, so a lower route may exist. The landings and the path were chosen on the coarser k-mesh. In choosing the deepest minimum, two more within 0.15 eV of the lowest were also compared on the finer one.", "lab_check": "The barriers are unchecked, as we found no measured one for a metal's passage through a known opening. Against related measurements, mostly on supported sheets or bulk crystals, r²SCAN+rVV10 missed two of our marks. Taking a top under the free atom's energy plus 0.3 eV as passable, it gave 4 of 5 reported outcomes (3 of them inferred with DFT's help), but not the only one that was blocked, Au at bilayer silica. For K on graphene it gave a binding 46% (0.46 eV) stronger, and a height just over 7% lower, than those on graphite, against marks of 25% and 7%. It met our marks on 6 bond lengths in graphene's holes (1.2% off on average; 4 are EXAFS fits of N-doped carbon powders) and on adatoms' sites and magnetism (5 of 6 right, but not Co's site).", "known_errors": "The search can miss a lower path or minimum. A second one, with other random starts and twice the effort, moved 5 of 58 random cases' barriers by over 0.1 eV: one down by 0.4 eV (53%), and four up by 8 to 14%. Another learned potential led DFT to a barrier over 0.1 eV lower in 2 of 27 (by 4 to 5%), and to such a deeper minimum in 1 of 28 (by 7% of its binding). Cells about twice as large moved 10 barriers by 0.05 eV on average (1.5% of their mean, but 45% of the smallest), and their binding energies by up to 7%, though the cases that depend most on the k-mesh weren't among them. In 4 cases VASP, on the same structures, differed by up to 0.02 eV in the barrier (at most 8%) and up to 0.13 eV in the binding energy (29% of that one).", "definitions": "A minimum counts if the guest has pulled none of the sheet's atoms from its place, or else only where no other was found. A landing is the lowest such one that an atom dropped from that side relaxed into, which can lie within the sheet, or at which the proposed paths stopped at over 2.1 Å from the middle on that side, if the way from there has the same top. A barrier is the path's top over that landing, so it leaves out the energy to get away again afterwards. The binding energy is the free atom's and the empty sheet's, less that of the deepest minimum that counts, which needn't lie on the path. A height is over the sheet's middle plane, as that lies about the atom. The solid metal is fcc Sr.", "empty_sheet": {"cell": "Mo27S54", "unstrained_lattice_constant_A": 3.172, "faces_are_alike": true, "widest_straight_channel_radius_to_the_nuclei_A": 1.83, "cell_moment_muB": {"r²SCAN+rVV10": 0.0, "HSE06+rVV10": 0.0, "rev-vdW-DF2": 0.0, "RPBE": 0.0}, "highest_filled_and_lowest_empty_level_from_the_upper_vacuum_eV": {"r²SCAN+rVV10": [-6.17, -4.39], "HSE06+rVV10": [-6.45, -4.27]}}, "free_atom_moment_muB": {"r²SCAN+rVV10": 0.0, "HSE06+rVV10": 0.0, "rev-vdW-DF2": 0.0, "RPBE": 0.0}, "outcome": "In r²SCAN+rVV10 the cell's moment is 2 μB at the upper landing and 0 at the top, so the barrier assumes that the spin changes freely on the way.", "energies": {"barrier_from_above_eV": {"r²SCAN+rVV10": 7.85, "HSE06+rVV10": 8.45, "rev-vdW-DF2": 7.44, "RPBE": 6.94}, "binding_energy_eV": {"r²SCAN+rVV10": 1.76, "HSE06+rVV10": 1.58, "rev-vdW-DF2": 1.3, "RPBE": 0.7}, "top_over_the_free_atom_eV": {"r²SCAN+rVV10": 6.13, "HSE06+rVV10": 6.81, "rev-vdW-DF2": 6.26, "RPBE": 6.4}, "top_over_the_deepest_minimum_eV": {"r²SCAN+rVV10": 7.88, "HSE06+rVV10": 8.39, "rev-vdW-DF2": 7.56, "RPBE": 7.1}, "deepest_minimum_over_the_solid_metal_eV": {"r²SCAN+rVV10": 0.22}, "top_over_the_solid_metal_eV": {"r²SCAN+rVV10": 8.1}}, "agreement": {"barrier_from_above": "The 4 functionals span 1.51 eV (19% of r²SCAN+rVV10's value), and agree on the sign.", "binding_energy": "The 4 functionals span 1.06 eV (60% of r²SCAN+rVV10's value), and agree on the sign.", "top_over_the_free_atom": "The 4 functionals span 0.68 eV (11% of r²SCAN+rVV10's value), and agree on the sign."}, "rates": {"about": "log₁₀ of the passages a second of an atom at the upper landing, by Arrhenius's law with an assumed, and not calculated, attempt frequency of 10¹³ per second. It leaves out getting away on the far side, and the atom's leaving by easier ways.", "at_100_C": {"r²SCAN+rVV10": -93.0, "HSE06+rVV10": -101.1, "rev-vdW-DF2": -87.5, "RPBE": -80.7, "spread_in_decades": 20.4}, "at_400_C": {"r²SCAN+rVV10": -45.8, "HSE06+rVV10": -50.3, "rev-vdW-DF2": -42.7, "RPBE": -39.0, "spread_in_decades": 11.3}}, "landing_from_above": {"height_A": 3.56, "nearest_neighbours_A": {"S": [2.78, 2.78, 2.78], "Mo": [3.54]}, "guest_hirshfeld_moment_muB": 0.02, "guest_bader_charge_e": 1.57, "largest_move_of_a_sheet_atom_A": 0.07, "cell_moment_muB": {"r²SCAN+rVV10": 2.0, "HSE06+rVV10": 2.0, "rev-vdW-DF2": 2.0, "RPBE": 2.0}, "about_the_moments": "On the finer k-mesh r²SCAN+rVV10 gives the cell 1.56 μB, so these moments, and the splitting of any levels, come partly from the coarser one.", "highest_filled_and_lowest_empty_level_from_the_upper_vacuum_eV": {"r²SCAN+rVV10": [-3.09, -2.89], "HSE06+rVV10": [-3.32, -3.08]}}, "deepest_minimum": {"height_A": 3.72, "nearest_neighbours_A": {"S": [2.86, 2.88, 2.88]}, "guest_hirshfeld_moment_muB": 0.47, "guest_bader_charge_e": 1.26, "largest_move_of_a_sheet_atom_A": 0.05, "cell_moment_muB": {"r²SCAN+rVV10": 2.0, "HSE06+rVV10": 2.0, "rev-vdW-DF2": 2.0, "RPBE": 2.0}, "about_the_moments": "On the finer k-mesh r²SCAN+rVV10 gives the cell 1.56 μB, so these moments, and the splitting of any levels, come partly from the coarser one.", "highest_filled_and_lowest_empty_level_from_the_upper_vacuum_eV": {"r²SCAN+rVV10": [-3.67, -3.62], "HSE06+rVV10": [-3.71, -3.52]}}, "top_of_the_path": {"height_A": -0.3, "nearest_neighbours_A": {"S": [2.63, 2.65, 2.65, 2.83, 2.91], "Mo": [3.02, 3.17, 3.19, 3.24, 3.33, 3.41, 3.46]}, "guest_hirshfeld_moment_muB": 0.01, "guest_bader_charge_e": 1.28, "sheet_bonds_opened": ["Mo–S from 2.40 to 5.17 Å", "Mo–S from 2.40 to 3.34 Å", "Mo–S from 2.40 to 4.35 Å", "Mo–S from 2.40 to 5.54 Å", "Mo–S from 2.40 to 4.66 Å", "Mo–S from 2.40 to 4.19 Å", "Mo–S from 2.40 to 4.07 Å"], "sheet_bonds_made": ["Mo–S from 3.98 to 2.54 Å"], "largest_move_of_a_sheet_atom_A": 2.86, "cell_moment_muB": {"r²SCAN+rVV10": 0.0, "HSE06+rVV10": 0.0, "rev-vdW-DF2": 0.0, "RPBE": 0.0}, "highest_filled_and_lowest_empty_level_from_the_upper_vacuum_eV": {"r²SCAN+rVV10": [-5.79, -5.33], "HSE06+rVV10": [-6.1, -5.19]}, "energy_of_bending_the_sheet_alone_eV": 11.12}, "path": {"about": "From above to below, in r²SCAN+rVV10, without the finer mesh. Energies count from the landing from above, and the images' include the smearing's entropy.", "steps": [{"minimum_eV": 0.0, "height_A": 3.56, "nearest_neighbours_A": {"S": [2.78, 2.78, 2.78], "Mo": [3.54]}}, {"hop": "not climbed, as it looked far lower than the highest"}, {"minimum_eV": 0.03, "height_A": 3.5, "nearest_neighbours_A": {"S": [2.74, 2.74, 2.74]}}, {"hop": "not climbed, as it looked far lower than the highest"}, {"minimum_eV": 4.87, "height_A": 3.79, "nearest_neighbours_A": {"S": [2.8, 2.87, 2.95, 2.96], "Mo": [3.39]}}, {"hop": "climbed", "top_eV": 6.3, "images_height_A": [3.79, 3.77, 3.79, 3.75, 3.76, 3.82, 3.82, 3.54, 3.11], "images_eV": [4.87, 5.35, 5.6, 5.74, 6.01, 6.3, 5.99, 5.78, 5.63], "images_cell_moment_muB": [0.0, 0.0, 0.0, 0.0, 0.0, 0.0, 0.0, 0.0, 0.0]}, {"minimum_eV": 5.63, "height_A": 3.11, "nearest_neighbours_A": {"S": [2.96, 2.98, 3.0, 3.16], "Mo": [3.42, 3.51]}}, {"hop": "climbed", "top_eV": 8.01, "images_height_A": [3.11, 2.85, 2.0, 0.9, -0.3, -1.14, -3.42, -3.66, -3.5], "images_eV": [5.63, 6.32, 6.75, 7.09, 8.01, 6.36, 4.15, 0.78, 0.03], "images_cell_moment_muB": [0.0, 0.0, 0.0, 0.0, 0.0, 0.0, 0.0, 0.0, 2.0]}, {"minimum_eV": 0.03, "height_A": -3.5, "nearest_neighbours_A": {"S": [2.74, 2.74, 2.74]}}, {"hop": "not climbed, as it looked far lower than the highest"}, {"minimum_eV": 0.0, "height_A": -3.56, "nearest_neighbours_A": {"S": [2.78, 2.78, 2.78], "Mo": [3.54]}}], "higher_paths_tops_eV": [8.24, 8.82]}, "structures": {"about": "Cartesian positions in Å, from r²SCAN+rVV10, of the guest and of 24 of the sheet's atoms about its way.", "cell": [[14.276, 8.242, 0.0], [-14.276, 8.242, 0.0], [0.0, 0.0, 17.0]], "empty": ["Mo 4.76 -0.92 0.00", "Mo 3.17 1.83 0.00", "S 4.76 0.92 1.56", "S 4.76 0.92 -1.56", "Mo 0.00 1.83 0.00", "S 1.59 0.92 1.56", "S 1.59 0.92 -1.56", "S 0.00 3.66 1.56", "S 0.00 3.66 -1.56", "Mo 0.00 -3.66 0.00", "S 1.59 -4.58 1.56", "S 1.59 -4.58 -1.56", "Mo -1.59 -0.92 0.00", "S 0.00 -1.83 1.56", "S 0.00 -1.83 -1.56", "Mo 3.17 -3.66 0.00", "Mo 1.59 -0.92 0.00", "S 3.17 -1.83 1.56", "S 3.17 -1.83 -1.56", "S -3.17 -1.83 1.56", "S -3.17 -1.83 -1.56", "Mo -3.17 1.83 0.00", "S -1.59 0.92 1.56", "S -1.59 0.92 -1.56"], "landing_from_above": ["Sr 1.59 -0.92 3.58", "Mo 4.79 -0.89 0.01", "Mo 3.21 1.85 0.01", "S 4.78 0.93 1.57", "S 4.77 0.92 -1.55", "Mo -0.04 1.85 0.01", "S 1.59 0.98 1.55", "S 1.59 0.92 -1.51", "S -0.01 3.69 1.55", "S -0.01 3.67 -1.55", "Mo 0.00 -3.70 0.01", "S 1.59 -4.61 1.57", "S 1.59 -4.60 -1.55", "Mo -1.62 -0.89 0.01", "S -0.06 -1.86 1.55", "S 0.00 -1.83 -1.51", "Mo 3.17 -3.70 0.01", "Mo 1.59 -0.92 0.04", "S 3.23 -1.86 1.55", "S 3.17 -1.83 -1.51", "S -3.20 -1.83 1.55", "S -3.18 -1.83 -1.55", "Mo -3.18 1.84 0.01", "S -1.61 0.93 1.57", "S -1.60 0.92 -1.55"], "deepest_minimum": ["Sr 1.59 2.73 3.74", "Mo 4.75 -0.93 0.00", "Mo 3.19 1.84 0.03", "S 4.78 0.90 1.57", "S 4.75 0.92 -1.54", "Mo -0.01 1.84 0.03", "S 1.59 0.87 1.56", "S 1.59 0.91 -1.52", "S -0.04 3.69 1.57", "S 0.00 3.67 -1.53", "Mo 0.00 -3.67 -0.01", "S 1.59 -4.59 1.54", "S 1.59 -4.59 -1.56", "Mo -1.58 -0.92 0.00", "S 0.00 -1.86 1.55", "S 0.00 -1.84 -1.56", "Mo 3.18 -3.67 -0.01", "Mo 1.59 -0.96 -0.01", "S 3.17 -1.86 1.55", "S 3.17 -1.84 -1.56", "S -3.17 -1.84 1.55", "S -3.16 -1.83 -1.56", "Mo -3.18 1.84 0.00", "S -1.60 0.91 1.57", "S -1.58 0.92 -1.54"], "top_of_the_path": ["Sr 1.47 -0.72 -0.30", "Mo 4.79 -0.84 -0.08", "Mo 3.21 2.02 -0.25", "S 4.79 1.09 1.37", "S 4.82 0.96 -1.69", "Mo -0.03 2.08 -0.40", "S 2.63 -0.14 2.23", "S 1.61 1.37 -1.92", "S 0.04 3.68 1.35", "S -0.08 3.92 -1.80", "Mo -0.09 -3.74 -0.03", "S 1.52 -4.64 1.54", "S 1.58 -4.56 -1.55", "Mo -1.71 -0.93 -0.14", "S -0.20 -2.00 1.71", "S -0.32 -2.02 -1.74", "Mo 3.19 -3.71 0.02", "Mo 2.11 -2.26 2.22", "S 2.68 -3.00 4.12", "S 3.38 -1.95 -1.63", "S -3.22 -1.79 1.49", "S -3.31 -1.82 -1.63", "Mo -3.16 1.87 -0.10", "S -1.38 0.97 1.31", "S -1.66 0.92 -1.74"]}, "run_times": ["relaxation with r²SCAN+rVV10 in our DFT code (3 atoms): 6 s on 8 vCPUs (AMD EPYC).", "starting structures, relaxed by the learned potential PET-MAD-S 1.6 (81 atoms): 48 s on 4 vCPUs (AMD EPYC).", "r²SCAN+rVV10 relaxations in our DFT code, with searches for lower electronic states, 8 runs (81 to 82 atoms): 88 to 1,102 s each on 16 vCPUs (AMD EPYC).", "a search for resting places and paths, by the learned potential PET-MAD-S 1.6 (82 atoms): 2,655 s on 8 vCPUs (AMD EPYC).", "r²SCAN+rVV10 climbing elastic band in our DFT code, with a search for lower electronic states at its top, 4 runs (82 atoms): 1,740 to 2,699 s each on 16 vCPUs (AMD EPYC).", "single points in our DFT code, with searches for lower electronic states, by r²SCAN+rVV10, rev-vdW-DF2, RPBE, 6 runs (1 to 82 atoms): 79 to 3,872 s each on 16 vCPUs (AMD EPYC, AMD EPYC 9755, Intel Xeon, Intel Xeon 6975P-C).", "HSE06+rVV10 single point in our DFT code, started from r²SCAN+rVV10's, with searches for lower electronic states, 4 runs (1 to 82 atoms): 13 to 52 s each on one H200.", "HSE06+rVV10 single point in our DFT code, started from r²SCAN+rVV10's, with searches for lower electronic states (82 atoms): 136 s on one H100.", "single points in our DFT code, with searches for lower electronic states, by r²SCAN+rVV10 (81 atoms): 324 s on 16 vCPUs (AMD EPYC).", "r²SCAN+rVV10 relaxation of the solid metal in our DFT code (1 atoms): 110 s on 8 vCPUs (AMD EPYC)."]}